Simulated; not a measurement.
{"material": "amorphous SiO₂/largely crystalline HfO₂ with an oxide layer of 50% W and 50% Yb, at 10.9×10¹⁴ cations/cm²", "family": "thinner and thicker dipole layers between amorphous silica and largely crystalline hafnia", "design": {"dopant": "Yb", "codopant": "W", "share": 50, "cations": 12}, "added_cations_1e14_per_cm2": {"W": 5.44, "Yb": 5.44}, "method": "Learned potentials made this structure. NEP89 quenched the two films, and PET-MAD relaxed them, and then, with every mass set to 25 u, melted the middle of the stack at 5000 K, held it at 3200 K for 4.5 ps, cooled it to 1400 K in 9 ps and then to 100 K, and relaxed it. r²SCAN in VASP at 420 eV (PAW, Γ point, dipole correction) then relaxed it for up to 12 steps, towards 0.12 eV/Å. Atoms tagged 0 stayed where the potentials put them, and those tagged 2 moved as one body. A threshold shift is the vacuum step of a blank, which is the same stack with a layer of HfO₂, less this stack's. The learned potential is poor for open 4f shells, so it melted Lu in place of Yb, and only the DFT relaxation tells the two apart. There Yb is trivalent, with its 4f electrons held in the core, so their levels are left out of the gap. Our DFT code has no PAW file of Eu, Gd or Yb with 4f in the core, so VASP calculated these cells. The undoped ones are our DFT code's. The blank's layer has as many cations as this one. What HSE06 adds to the blank is taken from a blank with eight. No cell was tested for whether bonds still join the silica to the hafnia.", "check_against_measurements": "At this dose the method failed its check. With La, Al and Y, mean shifts from the blank were 0.37 V off, where predicting no shift gives 0.29, though the three came out in the measured order. From the stack with no layer, which wasn't the check's zero, they were 0.20 V off. The measured values were interpolated or scaled from other doses, and the other elements and quantities are unchecked at this one. No measured shift was compared for W. No measured shift was compared for Yb.", "limits": "There is no silicon channel, gate metal or fixed charge, and the layer was put at the interface by hand. The potentials have no explicit long-range electrostatics. PET-MAD's energies favour large dipoles more than r²SCAN's do, so it probably exaggerates differences between layers. The slab's free faces can set its gap. The melt's height is fixed by an assumed volume for each oxide, which the added thickness mostly repeats.", "note": "This is one small glass. Its step scatters from glass to glass by 0.6 to 1.2 V, depending on the layer, so only the mean of many is a prediction. A state's shares are of its weight inside VASP's PAW spheres, and another division would give other shares.", "zero_of_the_shifts": "The blank only adds HfO₂ to HfO₂, which should shift nothing, yet its vacuum step lies 0.41 ± 0.05 V from that of the stack with no layer, for an unknown cause. So the zero of these shifts is unsure by about that much, and those from the blank were mostly more negative than the measured ones. This layer's mean shift is negative from the blank and positive from the stack with no layer, so the calculation doesn't show which way it moves a threshold.", "threshold_shift_of_all_cells_V": {"mean": -0.281, "standard_error": 0.092, "cells": 128, "mean_from_the_stack_with_no_layer": 0.129}, "r2SCAN": {"vacuum_step_hafnia_less_silica_eV": -0.508, "slab_gap_eV": 2.868, "highest_filled_state_shares": {"O": 0.91, "Si": 0.0, "Hf": 0.04, "W": 0.0, "Yb": 0.04}, "lowest_empty_state_shares": {"O": 0.22, "Si": 0.0, "Hf": 0.01, "W": 0.75, "Yb": 0.02}, "threshold_shift_V": -0.95, "largest_force_left_eV_per_angstrom": 0.316, "dopants": {"W": {"effective_coordination_number": 4.19, "oxygen_bond_angstrom": 1.825, "share_of_its_oxygens_on_Si": 0.17, "share_of_its_oxygens_on_Hf": 0.25}, "Yb": {"effective_coordination_number": 5.22, "oxygen_bond_angstrom": 2.206, "share_of_its_oxygens_on_Si": 0.22, "share_of_its_oxygens_on_Hf": 0.53}}, "Si_O_Si_bridges": 43, "oxygens_on_one_Si": 10, "O_O_bonds": 0}, "structure_from_the_learned_potentials": {"cell_angstrom": [10.5, 10.5, 32.0], "elements": "O O O O O O O O O Si O O Si Si O Si Si Si O O O O O O O Si O O O O O Si O O O O O O O O O O Si Si Si O Si O O O Si O O O Si Si O O Si Si Si O Si O Si Si O O Si O Si Si O Hf O O O O O O O Hf Hf O O O Hf Hf O Hf O O O Hf Hf O Hf O O O Hf O O O O O O Hf O O O O Hf O O Hf O Hf Hf O O O O Hf O Hf O O O O O Hf O Hf Hf O Hf Hf O Hf O Hf O O W W O W O O O Yb O O O Yb W O O O O O O O O Yb Yb O O O Yb O O W W O O O Yb O O O O", "tags": "100100010010101110101101110110001101111000110010000000101110111110110000222121121221112121122211111112121211212221111122122112111222221221222122111111111111111111111111111111111111111", "positions_angstrom": [[4.476, 2.948, 8.634], [7.977, 2.748, 7.109], [0.426, 9.484, 7.691], [2.666, 2.68, 10.469], [2.584, 2.646, 5.982], [4.185, 0.449, 6.443], [9.515, 9.741, 5.505], [1.656, 5.811, 10.107], [2.039, 4.202, 8.008], [7.746, 1.691, 8.305], [0.417, 7.949, 14.516], [6.371, 1.012, 7.848], [3.323, 1.887, 9.207], [0.568, 9.525, 6.065], [4.562, 8.079, 13.875], [5.082, 4.338, 9.337], [1.586, 9.089, 14.59], [9.56, 9.828, 8.479], [6.423, 10.177, 10.409], [1.297, 8.131, 5.568], [8.452, 5.714, 10.513], [4.059, 0.619, 9.878], [8.597, 4.931, 5.868], [9.683, 8.644, 12.374], [7.588, 2.084, 9.946], [3.517, 3.506, 11.584], [0.085, 3.268, 6.48], [8.878, 6.514, 13.672], [6.666, 7.148, 15.13], [8.351, 9.051, 7.724], [9.152, 0.88, 8.309], [5.559, 10.349, 7.101], [3.963, 2.637, 12.876], [0.694, 6.451, 12.41], [2.138, 6.81, 7.743], [0.12, 4.053, 11.387], [9.899, 9.573, 10.022], [6.336, 1.766, 12.192], [2.441, 8.67, 15.854], [9.245, 4.48, 8.452], [2.243, 1.184, 8.134], [7.773, 6.522, 7.819], [10.181, 7.371, 13.22], [5.021, 7.033, 15.024], [9.147, 3.828, 6.943], [1.614, 5.299, 5.685], [5.164, 1.585, 13.32], [8.038, 7.598, 5.482], [1.598, 0.23, 5.732], [6.657, 4.666, 9.078], [1.607, 3.85, 6.49], [4.051, 5.562, 9.001], [10.165, 6.702, 6.848], [6.602, 9.758, 5.961], [7.138, 0.922, 11.094], [1.216, 6.734, 6.408], [2.588, 4.653, 12.238], [4.464, 7.101, 16.547], [4.93, 9.763, 9.921], [2.69, 1.112, 6.564], [3.979, 9.132, 12.793], [2.394, 9.131, 13.139], [9.804, 10.013, 11.57], [4.285, 8.88, 11.163], [1.18, 5.203, 11.531], [8.066, 5.465, 8.999], [4.895, 4.06, 10.936], [8.447, 0.357, 11.786], [8.619, 6.443, 6.446], [5.19, 9.317, 8.333], [2.451, 5.576, 8.756], [8.099, 9.102, 6.112], [5.47, 3.927, 24.701], [4.0, 7.427, 26.088], [2.704, 2.18, 26.463], [4.092, 5.605, 22.665], [5.147, 9.177, 26.514], [6.844, 5.727, 22.815], [9.862, 2.003, 18.431], [7.999, 3.928, 24.511], [4.422, 7.391, 20.95], [6.586, 5.677, 24.992], [1.336, 2.18, 24.988], [6.833, 3.924, 20.886], [9.341, 2.333, 21.73], [1.557, 2.707, 14.06], [1.337, 9.179, 24.986], [0.468, 5.705, 20.912], [10.398, 2.177, 26.515], [2.86, 0.515, 22.423], [10.004, 4.781, 16.806], [2.705, 9.182, 26.461], [2.703, 5.683, 26.462], [4.0, 0.427, 26.091], [8.171, 3.859, 22.354], [4.148, 2.152, 22.503], [2.883, 3.881, 22.408], [4.212, 3.646, 16.786], [1.582, 4.016, 20.79], [9.692, 1.761, 15.464], [0.535, 9.071, 21.078], [2.75, 7.429, 24.504], [1.636, 2.227, 22.891], [5.145, 5.676, 26.513], [2.457, 5.543, 18.318], [7.954, 5.68, 26.467], [4.223, 0.533, 17.134], [5.481, 5.643, 21.127], [0.22, 3.93, 24.702], [6.828, 9.054, 22.806], [0.221, 7.429, 24.7], [10.398, 9.179, 26.514], [9.251, 7.428, 26.094], [4.214, 3.956, 20.775], [6.7, 0.454, 20.899], [3.772, 4.106, 18.692], [9.334, 5.682, 22.088], [2.252, 6.833, 16.767], [3.999, 3.926, 26.092], [8.0, 0.429, 24.509], [1.59, 9.133, 22.872], [7.956, 2.18, 26.468], [8.001, 7.428, 24.509], [5.588, 2.189, 21.012], [1.53, 5.655, 22.795], [6.587, 2.179, 24.993], [4.07, 9.279, 22.543], [9.898, 7.405, 19.921], [2.575, 1.958, 18.951], [2.75, 0.429, 24.505], [5.472, 0.429, 24.701], [9.252, 0.427, 26.092], [0.221, 0.429, 24.697], [1.335, 5.68, 24.988], [3.049, 7.413, 22.436], [5.146, 2.178, 26.518], [6.588, 9.178, 24.991], [5.488, 9.213, 21.048], [5.474, 7.428, 24.7], [9.25, 3.928, 26.095], [7.956, 9.181, 26.466], [8.054, 7.428, 22.32], [2.747, 3.929, 24.507], [10.397, 5.679, 26.516], [9.664, 8.477, 18.374], [8.851, 4.395, 18.008], [7.833, 3.018, 17.276], [7.071, 6.107, 13.525], [4.628, 0.078, 13.149], [5.464, 2.107, 14.779], [0.859, 0.038, 14.697], [5.768, 2.058, 16.915], [6.906, 2.25, 22.864], [9.868, 10.038, 17.076], [9.783, 4.435, 19.634], [5.97, 7.384, 18.237], [0.242, 1.604, 13.793], [5.232, 2.307, 19.004], [6.885, 7.429, 20.664], [7.256, 4.406, 13.017], [0.336, 7.524, 17.411], [5.078, 5.543, 14.286], [9.384, 9.016, 22.177], [9.394, 2.516, 13.1], [7.718, 5.723, 18.046], [8.219, 0.464, 22.35], [8.601, 3.804, 11.456], [2.316, 9.653, 18.74], [6.531, 6.999, 12.196], [2.322, 5.609, 15.335], [3.534, 4.032, 14.798], [5.186, 5.551, 19.051], [5.115, 9.236, 19.029], [9.075, 1.15, 17.034], [3.549, 0.368, 18.767], [0.425, 0.54, 12.185], [1.677, 7.384, 20.906], [1.354, 0.415, 21.038], [0.499, 2.236, 20.275], [7.409, 0.555, 17.019], [9.922, 9.896, 19.545], [7.976, 8.291, 17.966], [4.128, 0.45, 20.654]]}, "structure_after_r2SCAN": {"cell_angstrom": [10.5, 10.5, 32.0], "elements": "O O O O O O O O O Si O O Si Si O Si Si Si O O O O O O O Si O O O O O Si O O O O O O O O O O Si Si Si O Si O O O Si O O O Si Si O O Si Si Si O Si O Si Si O O Si O Si Si O Hf O O O O O O O Hf Hf O O O Hf Hf O Hf O O O Hf Hf O Hf O O O Hf O O O O O O Hf O O O O Hf O O Hf O Hf Hf O O O O Hf O Hf O O O O O Hf O Hf Hf O Hf Hf O Hf O Hf O O W W O W O O O Yb O O O Yb W O O O O O O O O Yb Yb O O O Yb O O W W O O O Yb O O O O", "tags": "100100010010101110101101110110001101111000110010000000101110111110110000222121121221112121122211111112121211212221111122122112111222221221222122111111111111111111111111111111111111111", "positions_angstrom": [[4.476, 2.946, 8.617], [7.977, 2.748, 7.109], [0.426, 9.484, 7.691], [2.64, 2.698, 10.436], [2.584, 2.646, 5.982], [4.185, 0.449, 6.443], [9.515, 9.741, 5.505], [1.664, 5.824, 10.104], [2.039, 4.202, 8.008], [7.746, 1.691, 8.305], [0.396, 8.029, 14.499], [6.371, 1.012, 7.848], [3.326, 1.887, 9.202], [0.568, 9.525, 6.065], [4.581, 8.029, 13.834], [5.083, 4.334, 9.327], [1.632, 9.091, 14.58], [9.56, 9.828, 8.479], [6.428, 10.171, 10.392], [1.297, 8.131, 5.568], [8.463, 5.73, 10.504], [4.07, 0.63, 9.887], [8.597, 4.931, 5.868], [9.594, 8.606, 12.36], [7.583, 2.082, 9.932], [3.502, 3.501, 11.559], [0.085, 3.268, 6.48], [8.931, 6.46, 13.706], [6.682, 7.143, 15.127], [8.351, 9.051, 7.724], [9.152, 0.88, 8.309], [5.559, 10.349, 7.101], [3.921, 2.577, 12.815], [0.735, 6.511, 12.412], [2.138, 6.81, 7.743], [0.141, 4.106, 11.411], [9.897, 9.55, 10.015], [6.323, 1.753, 12.159], [2.501, 8.616, 15.812], [9.245, 4.48, 8.452], [2.243, 1.184, 8.134], [7.773, 6.522, 7.819], [10.18, 7.384, 13.229], [5.038, 7.004, 15.001], [9.147, 3.828, 6.943], [1.614, 5.299, 5.685], [5.142, 1.554, 13.268], [8.038, 7.598, 5.482], [1.598, 0.23, 5.732], [6.657, 4.666, 9.078], [1.607, 3.85, 6.49], [4.051, 5.562, 9.001], [10.165, 6.702, 6.848], [6.602, 9.758, 5.961], [7.143, 0.915, 11.078], [1.216, 6.734, 6.408], [2.617, 4.672, 12.229], [4.484, 7.05, 16.526], [4.931, 9.761, 9.918], [2.69, 1.112, 6.564], [3.989, 9.091, 12.768], [2.409, 9.096, 13.111], [9.795, 9.976, 11.57], [4.29, 8.854, 11.136], [1.207, 5.25, 11.549], [8.066, 5.465, 8.999], [4.888, 4.041, 10.92], [8.454, 0.353, 11.759], [8.619, 6.443, 6.446], [5.19, 9.317, 8.333], [2.451, 5.576, 8.756], [8.099, 9.102, 6.112], [5.442, 3.84, 24.528], [3.973, 7.34, 25.915], [2.677, 2.093, 26.29], [4.057, 5.525, 22.5], [5.119, 9.09, 26.341], [6.818, 5.642, 22.655], [9.795, 1.915, 18.395], [7.972, 3.842, 24.338], [4.436, 7.321, 20.821], [6.559, 5.59, 24.819], [1.308, 2.093, 24.815], [6.828, 3.835, 20.734], [9.314, 2.246, 21.594], [1.562, 2.749, 14.024], [1.31, 9.092, 24.813], [0.467, 5.627, 20.793], [10.371, 2.09, 26.342], [2.838, 0.431, 22.269], [10.0, 4.666, 16.759], [2.678, 9.095, 26.288], [2.676, 5.596, 26.289], [3.973, 0.34, 25.918], [8.159, 3.778, 22.191], [4.117, 2.064, 22.376], [2.872, 3.793, 22.258], [4.189, 3.572, 16.719], [1.609, 3.964, 20.623], [9.665, 1.719, 15.397], [0.512, 8.974, 20.955], [2.723, 7.342, 24.331], [1.603, 2.151, 22.698], [5.118, 5.589, 26.341], [2.44, 5.465, 18.247], [7.927, 5.593, 26.294], [4.201, 0.471, 16.984], [5.463, 5.544, 20.989], [0.192, 3.843, 24.529], [6.796, 8.954, 22.64], [0.194, 7.342, 24.528], [10.371, 9.092, 26.341], [9.224, 7.342, 25.921], [4.226, 3.849, 20.667], [6.689, 0.368, 20.768], [3.719, 4.009, 18.616], [9.305, 5.605, 21.941], [2.306, 6.796, 16.72], [3.972, 3.839, 25.919], [7.973, 0.342, 24.336], [1.568, 9.042, 22.721], [7.929, 2.094, 26.296], [7.974, 7.341, 24.336], [5.57, 2.102, 20.9], [1.499, 5.56, 22.646], [6.56, 2.092, 24.821], [4.041, 9.197, 22.409], [9.918, 7.307, 19.772], [2.578, 1.886, 18.859], [2.722, 0.342, 24.332], [5.445, 0.342, 24.529], [9.225, 0.34, 25.919], [0.194, 0.342, 24.525], [1.308, 5.593, 24.815], [3.046, 7.338, 22.284], [5.119, 2.091, 26.345], [6.561, 9.091, 24.818], [5.463, 9.153, 20.937], [5.447, 7.341, 24.528], [9.223, 3.841, 25.922], [7.928, 9.094, 26.294], [8.027, 7.335, 22.16], [2.72, 3.842, 24.334], [10.37, 5.592, 26.343], [9.679, 8.412, 18.226], [8.827, 4.279, 17.955], [7.806, 2.907, 17.167], [7.111, 6.067, 13.549], [4.649, 0.034, 13.123], [5.437, 2.118, 14.71], [1.001, 0.087, 14.714], [5.749, 1.993, 16.831], [6.883, 2.173, 22.701], [9.867, 9.978, 16.968], [9.762, 4.33, 19.579], [6.01, 7.281, 18.204], [0.267, 1.594, 13.788], [5.219, 2.195, 18.899], [6.88, 7.332, 20.491], [7.292, 4.359, 13.025], [0.378, 7.452, 17.286], [5.119, 5.509, 14.27], [9.352, 8.914, 22.025], [9.423, 2.468, 13.012], [7.684, 5.613, 17.976], [8.218, 0.383, 22.192], [8.635, 3.815, 11.458], [2.312, 9.564, 18.612], [6.597, 6.975, 12.205], [2.396, 5.599, 15.274], [3.538, 3.979, 14.739], [5.148, 5.449, 18.946], [5.099, 9.193, 18.912], [9.021, 1.078, 16.965], [3.569, 0.273, 18.641], [0.435, 0.462, 12.202], [1.674, 7.303, 20.777], [1.332, 0.303, 20.903], [0.527, 2.159, 20.202], [7.362, 0.438, 16.912], [9.888, 9.809, 19.441], [7.986, 8.183, 17.809], [4.127, 0.363, 20.554]]}, "run_times": ["melt and quench of 2 cells with the learned potential PET-MAD, 64 runs (183 atoms): 2,363 to 5,221 s each on 4 vCPUs (AMD EPYC, Intel Xeon).", "r²SCAN relaxation in VASP, 128 runs (183 atoms): 1,918 to 6,652 s each on 16 vCPUs (AMD EPYC, Intel Xeon).", "HSE06 single point in VASP, 4 runs (183 atoms): 1,917 to 3,871 s each on 16 vCPUs (AMD EPYC)."]}